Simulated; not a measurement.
{"formula": "Y2CuGe2", "space_group": "C2/m", "property": "magnetic ground state among collinear orders", "method": {"name": "r²SCAN", "program": "dft", "known_error": "On metals with no moment on V to Ni or in an f shell in our tests, it told rightly whether a magnet has a net moment or is an antiferromagnet in 4 of 7, gave moments to 7 of 18 that have no magnetic order, and made weak magnets' moments several times too large. Its competing phases and elements may have used any of our builds. Put on one zero, their energies agreed within 0.13 meV per atom in nine of ten, but about one magnetic run in fifty ended in another state."}, "notes": ["The moments are spins alone, and a site's is that within a sphere whose radius is about 0.4 of its atom's shortest bond.", "A label such as Y1 counts that element's sites, in the structure's order.", "r²SCAN can give a metal moments that are too large, or that the real one lacks, and can choose the wrong order."], "caution": "Some of these results are doubtful; see the notes after them.", "values": {"magnetic_order": "ferromagnetic", "kind_of_order_is_decided_in_this_method": false, "net_moment_μB_per_formula_unit": 0.63, "magnetisation_T": 0.072, "site_moments_μB": {"Y1": 0.06, "Y2": 0.17}, "spin_polarisation_at_fermi_level_percent": -38, "list_of_orders": [{"order": "parallel spins", "energy_meV_per_magnetic_atom": 0}, {"order": "spins opposed in all of the Y2–Y2 pairs at 7.68 Å", "energy_meV_per_magnetic_atom": 3.7}, {"order": "spins opposed in all of the Y2–Y2 pairs at 7.68 Å (0.2 μB on only half of the Y)", "energy_meV_per_magnetic_atom": 7.1}, {"order": "no moments", "energy_meV_per_magnetic_atom": 42}]}, "structure": {"cell": {"a": 10.571, "b": 4.227, "c": 10.252, "beta": 118.17}, "sites": [["Y", "4i", 0.0073, 0, 0.3291], ["Y", "4i", 0.1878, 0, 0.1035], ["Cu", "4i", 0.2788, 0, 0.6461], ["Ge", "4i", 0.354, 0, 0.4325], ["Ge", "4i", 0.4826, 0, 0.1189]], "relaxed_in": "r²SCAN", "starting_structure": "a calculated one from the Alexandria database"}, "ground_state": {"method": "r²SCAN", "program": "dft", "energy_above_hull_meV_per_atom": 47}, "notes_on_the_results": {"notes": ["By their coarse meshes of k-points, the list's energies can be several meV off.", "The polarisation is averaged over about 0.1 eV, and is negative since it favours the minority spin.", "The magnetic order is undecided, since the lowest states are too close to rank with confidence. One of them has opposed spins and no net moment, and the values are for another.", "This is the lowest state found from 14 collinear starts. The list's distances and energies, per magnetic atom, are from rougher runs with fewer k-points, on the structure relaxed from parallel spins. With the two compared states relaxed and with the full k-points, the best other state lies 1.9 meV per magnetic atom higher. Most of the moment lies outside the spheres of the atoms that count as magnetic, so these energies aren't couplings between those atoms' spins. The atoms that count as magnetic here are half of the Y."]}}